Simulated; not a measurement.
{"formula": "Mg4ZnIn5", "space_group": "P4/mmm", "property": "plasma frequency and Fermi velocity", "method": {"name": "r²SCAN", "program": "The DFT code and BoltzTraP2 26.3.1", "known_error": "In our tests on 28 metals, its plasma frequencies missed the measured ones by 13% in the median and were mostly too high, most of all in the magnets Fe and FeSn, at 1.7 and 2.6 times the measured."}, "notes": ["BoltzTraP2 interpolated the bands from 4185 irreducible k-points. The sums over the Fermi surface are at 300 K, without spin–orbit coupling. The plasma frequency is Drude's, unscreened. All electrons are taken to have one mean free path λ, which isn't calculated. Correlations that make electrons heavier are left out."], "caution": "The crystal's structure or ground state is in some doubt; see the notes after the results.", "structure": {"cell": {"a": 3.202, "c": 21.615}, "sites": [["Mg", "2g", 0, 0, 0.196], ["Mg", "2g", 0, 0, 0.3983], ["Zn", "1a", 0, 0, 0], ["In", "1d", 0.5, 0.5, 0.5], ["In", "2h", 0.5, 0.5, 0.0925], ["In", "2h", 0.5, 0.5, 0.2971]], "relaxed_in": "r²SCAN", "starting_structure": "a calculated one from the Alexandria database"}, "values": {"plasma_frequency_eV": 8.11, "rms_fermi_velocity_1e5_m_per_s": 12.4, "resistivity_times_mean_free_path_1e-16_ohm_m2": 9.81, "lowest_plasma_frequency_eV": 6.8, "highest_plasma_frequency_eV": 8.69, "resistivity_times_mean_free_path_along_best_axis_1e-16_ohm_m2": 8.82, "resistivity_times_mean_free_path_along_worst_axis_1e-16_ohm_m2": 12.6}, "ground_state": {"method": "r²SCAN", "program": "dft", "energy_above_hull_meV_per_atom": 49, "magnetic_order": "none"}, "notes_on_the_results": {"notes": ["The plasma frequency is 8.69 eV in the ab plane and 6.80 along c, with a root mean square of 8.11. On their own k-mesh, these sums have 0.36 states per eV and atom at the Fermi level.", "The resistivity times λ is 8.82 × 10⁻¹⁶ Ω m² in the ab plane and 12.6 along c, with a harmonic mean of 9.81.", "The remaining notes are on the crystal's structure and ground state.", "The crystal's relaxation moved far from the starting structure."]}, "run_times": {"this_property": ["r²SCAN single point with band energies (10 atoms, 196 k-points, bands at 57 k-points): 19 s on 4 vCPUs (Intel Xeon).", "r²SCAN single point with band energies, 12 runs (10 atoms, 196 k-points): from 6 s (bands at 108 k-points) to 34 s (bands at 1,554 k-points) on 16 vCPUs, summing to 3.9 min.", "BoltzTraP2, band interpolation and Boltzmann transport, 5 runs (10 atoms): from 21 s (9 bands, 242 irreducible k-points) to 51 s (9 bands, 1,554 irreducible k-points) on 4 vCPUs (AMD EPYC), summing to 2.4 min.", "BoltzTraP2, band interpolation and Boltzmann transport (10 atoms, 9 bands, 4,185 irreducible k-points): 91 s on 32 vCPUs (Intel Xeon).", "Together these used 2.0 vCPU-hours."]}}